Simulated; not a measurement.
{"formula": "(NH4)2PtBr6", "space_group": "Fm-3m", "property": "spin–orbit splittings at the band edges", "method": {"name": "r²SCAN with spin–orbit coupling", "program": "dft", "known_error": "In our tests on 11 semiconductors with no atom heavier than tellurium, r²SCAN's split-off energies were typically 5% under the measured ones (in Carrier and Wei, arXiv:cond-mat/0403409), while its gaps are usually too narrow, and its spin splittings have had only one test against measurement (Sakano et al., arXiv:1205.3005)."}, "notes": ["The bands, and so the gap, were made self-consistent with spin–orbit coupling, with no atom moved.", "The crystal has an inversion, which with time reversal keeps every level twofold, so no band's spins are split."], "caution": "Some of these results are doubtful; see the notes after them.", "structure": {"cell": {"a": 10.265}, "sites": [["N", "8c", 0.25, 0.25, 0.25], ["H", "32f", 0.3077, 0.3077, 0.3077], ["Pt", "4a", 0, 0, 0], ["Br", "24e", 0.2417, 0, 0]], "relaxed_in": "r²SCAN+rVV10", "starting_structure": "a calculated one, made by putting other elements into a structure from the Materials Project or the Crystallography Open Database and relaxing it with the learned potential PET-OMat"}, "values": {"r²SCAN_gap_without_the_coupling_eV": 1.21, "r²SCAN_gap_with_the_coupling_eV": 1.17, "valence_top_at": "Γ", "conduction_bottom_at": "X", "valence_spin_splitting_meV": 0, "valence_spin_splitting_coefficient_α_eV_Å": 0, "conduction_spin_splitting_meV": 0, "conduction_spin_splitting_coefficient_α_eV_Å": 0}, "ground_state": {"method": "r²SCAN+rVV10", "program": "dft", "energy_above_hull_meV_per_atom": 0, "magnetic_order": "none"}, "notes_on_the_results": {"notes": ["Without the coupling, the valence edge at Γ is a threefold level. With it, the second pair of levels there lies under 1 meV lower than the first, and the third 287 meV lower. The closest fit to one threefold level has a split-off energy of 287 meV. That doesn't count as a value, since without the coupling another level lies 435 meV lower, and the coupling here may be strong enough to mingle the two.", "Without the coupling, the conduction edge isn't a threefold level that lies clear of the other bands, so it gets no split-off energy.", "The remaining notes are on the crystal's structure and ground state.", "In our tests on crystals of molecules, so narrow a gap in r²SCAN+rVV10 was typically 25 to 40% narrower than HSE06's."]}, "run_times": {"this_property": ["r²SCAN single point, 2 runs (17 atoms): 4 s (4×4×4 k-mesh) and 8 s (5×5×5 k-mesh) on 4 vCPUs (Intel Xeon).", "r²SCAN single point with band energies, 2 runs (17 atoms, 4×4×4 k-mesh): 7 s (bands at 5 k-points) and 10 s (bands at 21 k-points) on 4 vCPUs (Intel Xeon).", "r²SCAN+SOC single point with band energies (17 atoms, 4×4×4 k-mesh, with a search for the band edges over many further k-points): 14 s on 16 vCPUs (Intel Xeon).", "Together these used 5.7 vCPU-minutes."]}}